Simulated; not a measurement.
{"subject": "AlN with Sn on 2.78% of the Al sites (1.3×10²¹ cm⁻³)", "series": ["Dopants on 2.78% of the Al sites of AlN (1.3×10²¹ cm⁻³)", "Sn on Al in AlN"], "host": {"name": "AlN", "space_group": "P6_3mc", "conventional_vectors_ang": {"a": [3.107, 0.0, 0.0], "b": [-1.554, 2.691, 0.0], "c": [0.0, 0.0, 4.979]}, "about": "Its lattice was relaxed beforehand in our DFT code, with r²SCAN.", "conduction_edge_at": "Γ", "valence_edge_at": "Γ"}, "cell": {"about": "One neutral dopant in a periodic cell with the undoped lattice, so the dopants form an ordered array, all of them substitutional, with no pairs, clusters or compensating defects. It doesn't show whether so much can be dissolved, or how much of it would be active in a real sample. In particular, one neutral dopant can't form a negative DX centre by taking another's electron.", "formula": "Al35N36Sn", "nearest_dopants_apart_ang": 9.3, "vectors_ang": [[4.661, -8.072, 0.0], [-9.321, 0.0, 0.0], [0.0, 0.0, -9.958]]}, "structure": {"method": "r²SCAN in VASP 6.6.1 (our patched build), on a k-mesh of 3×3×3, through Γ, with our own optimiser. PBEsol first relaxed 6 starts with no symmetry in a cell of 72 atoms: the dopant on its site, with its neighbours moved out or in, with a bond broken in either of two ways, and shaken. r²SCAN then relaxed the lowest few there, each with the symmetry that it nearly had, and the best once more with no symmetry and a bond stretched. A form with less symmetry is taken only if it's lower by about 0.03 eV. In r²SCAN, a dopant whose valence differs from the replaced atom's began with a moment, and unless one is given lost it, or was lower without it. A hybrid's own relaxation, which wasn't run, might trap a carrier that this leaves free.", "site": "Al site, beside 4 N", "point_group": "3m", "keeps_the_site's_symmetry": true, "dopant's_move_ang": 0.06, "bonds_ang": ["N 2.111", "N 2.111", "N 2.111", "N 2.253"], "moment_bohr_magnetons": 1.0, "the_replaced_atom's_bonds_ang": ["N 1.888", "N 1.888", "N 1.888", "N 1.900"], "atoms_near_the_dopant_ang": ["Sn 0.000 0.000 0.000", "N 1.704 -0.984 -0.763", "N -1.704 -0.984 -0.763", "N 0.000 1.968 -0.763", "N 0.000 0.000 2.253", "Al 1.588 -0.917 2.522", "Al -1.588 -0.917 2.522", "Al 0.000 1.834 2.522", "Al -3.133 -0.004 -0.064", "Al 3.133 -0.004 -0.064", "Al 1.570 -2.711 -0.064", "Al -1.570 -2.711 -0.064", "Al -1.563 2.715 -0.064", "Al 1.563 2.715 -0.064", "N 0.000 0.000 -3.149", "Al 1.578 -0.911 -2.633", "Al -1.578 -0.911 -2.633", "Al 0.000 1.822 -2.633", "N -3.100 -0.006 1.840", "N 3.100 -0.006 1.840", "N 1.555 -2.681 1.840", "N -1.556 -2.681 1.840", "N -1.544 2.688 1.840", "N 1.544 2.688 1.840", "N 0.000 -3.586 -0.646", "N -3.106 1.793 -0.646", "N 3.106 1.793 -0.646"]}, "lattice_strain": {"method": "r²SCAN in VASP 6.6.1 (our patched build): the doped cell's stress, less the undoped cell's and corrected for the plane waves' cutoff and the forces left on its atoms, over the host's stiffness. This is the strain that would free the cell, to first order, averaged over the dopant's orientations. It includes the free carriers' own effect. The bands below are at the undoped lattice, and the gap's further change is the undoped host's under this strain, in r²SCAN.", "known_error": "Against measured lattices, for 17 dopants in Si, Ge, diamond, GaAs, GaSb and two oxides, the median error in the strain over the dopants' density was 0.25 Å³, or 9%, with every sign right, which passed our check. In those oxides, Nb's in SrTiO₃ was 1% too large, and Sn's in In₂O₃ 37% too small. It has no layered host.", "mean_linear_strain_percent": 0.521, "by_axis_percent": {"across c": 0.39, "along c": 0.783}, "linear_strain_over_the_dopants'_density_ang3": 3.91, "gap's_further_change_eV": -0.122}, "bands": {"method": "Each method is a self-consistent run in VASP 6.6.1 (our patched build) on the structure above, with a Gaussian smearing of 0.08 eV and no spin–orbit coupling. Our own script unfolds its orbitals by projecting them on the host's Bloch states. A doped cell's band edge is where most of the weight of the host's edge state has gone, so the dopant's own states may lie in the gap beyond it. Where the dopant splits degenerate states, an edge or valley is the mean of those that fold onto one k-point of the cell. Changes are from the same cell with no dopant, and an edge's own shift is against the mean potential at the cores of the host's atoms beyond the dopant's neighbours. A share on an atom is that of the weight within all the atoms' spheres. Carriers count as free where over half of their orbital (or 35%, if that gives a whole number of them) lies on the host's few states nearest the edge, or nearly all on its nearest dozen, and the edge itself holds some. Two filled orbitals that share one such state evenly count as one. The plane waves reach 430 eV, with the PAW files Al_GW, N_GW and Sn_d. Levels are from the doped cell's valence edge, and their ranges are over the k-points that were run. The dopant's own are the states with over a quarter of their weight on it, within the energies that were looked at. For these levels, an edge that isn't well defined is taken as the undoped cell's, aligned by the potential at the cores, or, in a cell with no free carriers or partly filled band, as its lowest empty level, if that is higher.", "known_error": "Which of a dopant's carriers are bound, and its own levels, weren't checked against measurements, and one dopant in a cell can't be a mixture of charge states. Mo on 6.25% of In₂O₃'s In sites has no free electrons here in HSE06, though measured Mo-doped films have 2 to 5×10²⁰ cm⁻³. In our tests on F in ZnO and Al in Si, a cutoff of 620 eV with finer grids moved the meta-GGAs' change of gap, Fermi level and mass by at most 1%. For Al in 54 atoms of Si, a finer k-mesh moved HSE06's by 3%, 1% and under 1%. The array's shape matters. For 147 dopants in two shapes of cell, scaled to one concentration, r²SCAN's change of gap differed by a median of 0.012 eV (28% of it), and for one in ten by over 0.04 eV, or more than its own size.", "HSE06, a screened hybrid": {"k_mesh": "2×2×2, shifted off Γ", "spin": "It was started with a moment, and the array's moments are all parallel. An edge's level is the two spins' mean.", "outcome": "It gives no free carriers.", "moment_bohr_magnetons": {"cell": 1.0, "in_the_dopant's_sphere": 0.2, "in_its_neighbours'": 0.46}, "undoped_gap_eV": 5.582, "conduction_edge": {"note": "It isn't well defined, since the dopant spreads its weight over levels that lie well apart.", "split_in_the_minority_spin_between": [{"shift_eV": -0.617, "weight_percent": 60}, {"shift_eV": 0.516, "weight_percent": 39}]}, "valence_edge": {"shift_eV": -0.011, "weight_kept_percent": 90, "on_the_dopant_percent": 1.4, "minority_spin_over_majority_eV": 0.063}, "gap_between_the_cell's_filled_and_empty_bands_at_the_k_points_run_eV": 0.962, "impurity_bands_in_the_gap": [{"spin": "majority", "range_at_its_few_k_points_eV": [3.76, 4.01], "on_the_dopant_percent": 33, "on_its_neighbours_percent": 52, "can_hold_electrons": 1}, {"spin": "minority", "range_at_its_few_k_points_eV": [4.98, 5.4], "on_the_dopant_percent": 30, "on_its_neighbours_percent": 47, "can_hold_electrons": 1}], "dopant's_own_levels": [{"shell": "s", "spin": "majority", "range_at_its_few_k_points_eV": [3.8, 4.0], "on_the_dopant_percent": 33}, {"shell": "p", "spin": "majority", "range_at_its_few_k_points_eV": [5.88, 6.28], "on_the_dopant_percent": 33}], "energies_looked_at_eV": [-1.1, 9.1], "notes": ["Its k-mesh is too coarse to give a wide band's mean level or filling, and may part one such band into several entries."]}, "r²SCAN, a meta-GGA": {"k_mesh": "6×6×6, shifted off Γ", "spin": "It was started with a moment, and the array's moments are all parallel. An edge's level is the two spins' mean.", "outcome": "It gives no free carriers.", "moment_bohr_magnetons": {"cell": 1.0, "in_the_dopant's_sphere": 0.18, "in_its_neighbours'": 0.47}, "undoped_gap_eV": 4.882, "conduction_edge": {"note": "It isn't well defined, since the dopant spreads its weight over levels that lie well apart.", "split_in_the_minority_spin_between": [{"shift_eV": -0.69, "weight_percent": 54}, {"shift_eV": 0.469, "weight_percent": 44}]}, "valence_edge": {"shift_eV": -0.012, "weight_kept_percent": 92, "on_the_dopant_percent": 1.2, "minority_spin_over_majority_eV": 0.042}, "gap_between_the_cell's_filled_and_empty_bands_at_the_k_points_run_eV": 0.454, "impurity_bands_in_the_gap": [{"spin": "majority", "mean_eV": 3.67, "range_eV": [3.47, 3.75], "filled_percent": 100, "on_the_dopant_percent": 31, "on_its_neighbours_percent": 53, "can_hold_electrons": 1}, {"spin": "minority", "mean_eV": 4.5, "range_eV": [4.2, 4.62], "filled_percent": 0, "on_the_dopant_percent": 29, "on_its_neighbours_percent": 50, "can_hold_electrons": 1}], "dopant's_own_levels": [{"shell": "s", "lies": "in the gap", "spin": "majority", "mean_eV": 3.67, "range_eV": [3.48, 3.75], "filled_percent": 100, "on_the_dopant_percent": 31}, {"shell": "s", "lies": "in the gap", "spin": "minority", "mean_eV": 4.52, "range_eV": [4.3, 4.62], "filled_percent": 0, "on_the_dopant_percent": 30}, {"shell": "p", "lies": "in the conduction band", "spin": "majority", "mean_eV": 5.4, "range_eV": [5.18, 5.59], "filled_percent": 0, "on_the_dopant_percent": 33}], "energies_looked_at_eV": [-1.1, 8.4]}, "TASK, a meta-GGA made for band gaps": {"k_mesh": "6×6×6, shifted off Γ", "spin": "It was started with a moment, and the array's moments are all parallel. An edge's level is the two spins' mean.", "outcome": "It gives no free carriers.", "moment_bohr_magnetons": {"cell": 1.0, "in_the_dopant's_sphere": 0.21, "in_its_neighbours'": 0.47}, "undoped_gap_eV": 5.876, "conduction_edge": {"note": "It isn't well defined, since the dopant spreads its weight over levels that lie well apart.", "split_in_the_minority_spin_between": [{"shift_eV": -1.123, "weight_percent": 38}, {"shift_eV": 0.38, "weight_percent": 60}]}, "valence_edge": {"shift_eV": -0.006, "weight_kept_percent": 91, "on_the_dopant_percent": 1.2, "minority_spin_over_majority_eV": 0.051}, "gap_between_the_cell's_filled_and_empty_bands_at_the_k_points_run_eV": 0.722, "impurity_bands_in_the_gap": [{"spin": "majority", "mean_eV": 3.97, "range_eV": [3.81, 4.04], "filled_percent": 100, "on_the_dopant_percent": 31, "on_its_neighbours_percent": 55, "can_hold_electrons": 1}, {"spin": "minority", "mean_eV": 4.98, "range_eV": [4.76, 5.07], "filled_percent": 0, "on_the_dopant_percent": 31, "on_its_neighbours_percent": 53, "can_hold_electrons": 1}], "dopant's_own_levels": [{"shell": "s", "lies": "in the gap", "spin": "majority", "mean_eV": 3.97, "range_eV": [3.82, 4.04], "filled_percent": 100, "on_the_dopant_percent": 31}, {"shell": "s", "lies": "in the gap", "spin": "minority", "mean_eV": 4.98, "range_eV": [4.77, 5.07], "filled_percent": 0, "on_the_dopant_percent": 31}, {"shell": "p", "lies": "in the conduction band", "spin": "majority", "mean_eV": 6.08, "range_eV": [5.89, 6.24], "filled_percent": 0, "on_the_dopant_percent": 38}, {"shell": "p", "lies": "in the conduction band", "spin": "minority", "mean_eV": 6.55, "range_eV": [6.3, 6.77], "filled_percent": 0, "on_the_dopant_percent": 30}], "energies_looked_at_eV": [-1.2, 9.4]}, "LAK, a meta-GGA made for gaps and bonding": {"k_mesh": "6×6×6, shifted off Γ", "spin": "It was started with a moment, and the array's moments are all parallel. An edge's level is the two spins' mean.", "outcome": "It gives no free carriers.", "moment_bohr_magnetons": {"cell": 1.0, "in_the_dopant's_sphere": 0.19, "in_its_neighbours'": 0.47}, "undoped_gap_eV": 5.365, "conduction_edge": {"note": "It isn't well defined, since the dopant spreads its weight over levels that lie well apart.", "split_in_the_minority_spin_between": [{"shift_eV": -0.68, "weight_percent": 55}, {"shift_eV": 0.478, "weight_percent": 43}]}, "valence_edge": {"shift_eV": -0.004, "weight_kept_percent": 91, "on_the_dopant_percent": 1.5, "minority_spin_over_majority_eV": 0.039}, "gap_between_the_cell's_filled_and_empty_bands_at_the_k_points_run_eV": 0.831, "impurity_bands_in_the_gap": [{"spin": "majority", "mean_eV": 3.79, "range_eV": [3.62, 3.86], "filled_percent": 100, "on_the_dopant_percent": 32, "on_its_neighbours_percent": 53, "can_hold_electrons": 1}, {"spin": "minority", "mean_eV": 4.99, "range_eV": [4.69, 5.1], "filled_percent": 0, "on_the_dopant_percent": 31, "on_its_neighbours_percent": 49, "can_hold_electrons": 1}], "dopant's_own_levels": [{"shell": "s", "lies": "in the gap", "spin": "majority", "mean_eV": 3.79, "range_eV": [3.62, 3.86], "filled_percent": 100, "on_the_dopant_percent": 32}, {"shell": "s", "lies": "in the gap", "spin": "minority", "mean_eV": 4.99, "range_eV": [4.79, 5.1], "filled_percent": 0, "on_the_dopant_percent": 32}, {"shell": "p", "lies": "in the conduction band", "spin": "majority", "mean_eV": 5.7, "range_eV": [5.5, 5.88], "filled_percent": 0, "on_the_dopant_percent": 37}, {"shell": "p", "lies": "in the conduction band", "spin": "minority", "mean_eV": 6.25, "range_eV": [6.06, 6.43], "filled_percent": 0, "on_the_dopant_percent": 28}], "energies_looked_at_eV": [-1.1, 8.9]}, "agreement": "The methods agree on the number of free carriers."}, "run_times": ["PBEsol relaxation of a doped cell in VASP, 6 runs (72 atoms): 149 to 256 s each on 8 vCPUs (AMD EPYC).", "r²SCAN relaxation of a doped cell in VASP, 2 runs (72 atoms): 862 to 2,079 s each on 32 vCPUs (AMD EPYC).", "r²SCAN stress of the doped cell in VASP (72 atoms): 1,943 s on 32 vCPUs (AMD EPYC).", "r²SCAN stress of the undoped cell in VASP (72 atoms): 501 s on 32 vCPUs (AMD EPYC).", "r²SCAN bands of the doped cell in VASP (72 atoms): 1,244 s on 32 vCPUs (AMD EPYC).", "r²SCAN bands of the undoped cell in VASP (72 atoms): 429 s on 32 vCPUs (AMD EPYC).", "TASK bands of the doped cell in VASP (72 atoms): 1,395 s on 32 vCPUs (Intel Xeon).", "TASK bands of the undoped cell in VASP (72 atoms): 455 s on 32 vCPUs (Intel Xeon).", "LAK bands of the doped cell in VASP (72 atoms): 973 s on 32 vCPUs (Intel Xeon).", "LAK bands of the undoped cell in VASP (72 atoms): 453 s on 32 vCPUs (Intel Xeon).", "HSE06 bands of the doped cell in VASP (72 atoms): 3,566 s on 32 vCPUs (AMD EPYC).", "HSE06 bands of the undoped cell in VASP (72 atoms): 1,860 s on 32 vCPUs (AMD EPYC)."]}